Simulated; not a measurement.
{"formula": "NpAm2O6", "space_group": "P-3m1", "property": "magnetic ground state among collinear orders", "method": {"name": "r²SCAN+U (U = 1 eV on Np)", "program": "dft", "known_error": "Our tests don't give its error for the magnetic order of a compound of Np or Pu, and it can choose the wrong order, or give one to a crystal that really has none."}, "notes": ["The moments are spins alone, and a site's is that within a sphere whose radius is about 0.4 of its atom's shortest bond.", "A label such as O1 counts that element's sites, in the structure's order.", "The values with spin–orbit coupling rest on a further run, with no atom moved and the spins started along c. All the others leave it out. A small change in an actinide's spin doesn't show that the coupling matters little.", "The polarisation is averaged over about 0.1 eV.", "Nearly all the compounds of Am from which the hull is built are copies of like elements' compounds, so a missing competing phase is likelier than usual.", "A partly filled 5f shell has several states in r²SCAN, and a calculation can end in one that is up to 0.1 eV per atom above the lowest, with another gap and another ranking of the magnetic orders. In our tests against measurement, r²SCAN bound trivalent americium too weakly, by about 0.8 eV for each Am atom, and tetravalent by 0.4. So it can make americium divalent where it really isn't.", "The moments on neptunium and americium are the spins alone, without the orbital moment, which opposes the spin and is usually as large or larger. The real moments on neptunium and americium, and their order, may be quite different, or they may vanish."], "caution": "Some of these results are doubtful; see the notes after them.", "values": {"magnetic_order": "ferromagnetic", "kind_of_order_is_decided_in_this_method": true, "net_moment_μB_per_formula_unit": 13.0, "magnetisation_T": 1.28, "site_moments_μB": {"Np": 2.53, "Am": 4.92, "O1": -0.13, "O2": -0.06, "O3": -0.18}, "spin_polarisation_at_fermi_level_percent": 100, "whole_band_gap_of_the_insulating_spin_eV": 3.96, "with_spin_orbit": {"sizes_of_spin_moments_μB": {"Np": 2.41, "Am": 4.69, "O": 0.1}, "net_spin_moment_μB_per_formula_unit": 12.55}, "without_it_on_the_same_k_points": {"sizes_of_spin_moments_μB": {"Np": 2.54, "Am": 4.92, "O": {"from": 0.05, "to": 0.18}}, "net_spin_moment_μB_per_formula_unit": 13.0}, "list_of_orders": [{"order": "parallel spins", "energy_meV_per_magnetic_atom": 0}, {"order": "spins opposed in 28% of the Am–Am pairs at 3.81 Å and 1/6 of the Am–Np pairs at 3.83 Å", "energy_meV_per_magnetic_atom": 42}, {"order": "spins opposed in 1/3 of the Am–Am pairs at 3.81 Å and none of the Am–Np pairs at 3.83 Å", "energy_meV_per_magnetic_atom": 50}, {"order": "Am opposed to Np (spins opposed in none of the Am–Am pairs at 3.81 Å and all of the Am–Np pairs at 3.83 Å)", "energy_meV_per_magnetic_atom": 51}]}, "structure": {"cell": {"a": 3.815, "c": 9.355}, "sites": [["Np", "1a", 0, 0, 0], ["Am", "2d", "1/3", "2/3", 0.3343], ["O", "2c", 0, 0, 0.2478], ["O", "2d", "1/3", "2/3", 0.08], ["O", "2d", "1/3", "2/3", 0.5829]], "relaxed_in": "r²SCAN+U (U = 1 eV on Np)", "starting_structure": "a guess, made by putting other elements into another crystal's structure, with its cell estimated from like compounds, by learned potentials and a fit to DFT's volumes"}, "ground_state": {"method": "r²SCAN+U", "program": "dft", "energy_above_hull_meV_per_atom": 7}, "notes_on_the_results": {"notes": ["By their coarse meshes of k-points, the list's energies can be several meV off.", "This is the lowest state found from ten collinear starts. The list's distances and energies, per Np or Am atom, are from rougher runs with fewer k-points, on the structure relaxed from parallel spins. With the two compared states relaxed and with the full k-points, the best other state (spins opposed in 1/3 of the Am–Am pairs at 3.81 Å and none of Am–Np at 3.83 Å) lies 18.9 meV per Np or Am atom higher. The list leaves out further states, from +69 up.", "The best other state, which lay at +50 meV per Np or Am atom in the rougher runs, has relaxed into a structure that differs from the ground state's by a strain of up to 1.6% and shifts of up to 0.03 Å. A start with parallel spins that is relaxed from there reaches no clearly lower form.", "The electrons with a U may settle in several states, and this is the lowest that a search found in this cell.", "It is a half-metal, with its gap in the minority spin. r²SCAN puts the filled 5f levels of americium too high and the empty ones too low, which can close a gap, and then makes its magnetic order and spin polarisation unreliable. Such salts are usually insulators, so the real crystal may well have a gap."]}}